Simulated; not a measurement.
{"formula": "V2MoZn", "space_group": "Cmmm", "property": "magnetocrystalline anisotropy and orbital moments", "method": {"name": "r²SCAN with spin–orbit coupling, in the projected form, by second variation, summed by tetrahedra", "program": "dft", "known_error": "On 20 ferromagnetic metals in our tests, given their measured structures and orders, it had the measured easy direction for 16 and the anisotropy constant within a factor of two for 10, but another order can reverse its sign. r²SCAN has no unique form for spins that can tilt. On 60 random magnets with small cells, in the DFT code but with smearing, older PAW data and coarser k-meshes, the spin–orbit part in its multicollinear form, which we trust less, differed from the projected form's by a median of 21%, and had the other sign for 6. In the projected form, second variation came within 10% of self-consistent runs for 56 of the 58 of those that had both."}, "notes": ["In the calculated order, spins are opposed in all of the V–V pairs at 2.60 Å and in none at 3.15 Å. The real crystal's pattern can be another.", "The anisotropy is for 0 K, and includes the dipolar energy. We haven't tested the orbital moments against measurements.", "The remaining notes are on the crystal's structure and ground state.", "r²SCAN can give a metal moments that are too large, or that the real one lacks, and can choose the wrong order."], "structure": {"cell": {"a": 3.154, "b": 4.145, "c": 8.746}, "sites": [["V", "4k", 0, 0, 0.2526], ["Mo", "2b", 0.5, 0, 0], ["Zn", "2c", 0.5, 0, 0.5]], "relaxed_in": "r²SCAN", "starting_structure": "a calculated one from the Alexandria database"}, "values": {"anisotropy_constant_MJ_per_m3": 0.029, "anisotropy_energy_meV_per_magnetic_atom": 0.0052, "easy_axis": "b", "hard_axis": "c", "direction_is_clear_of_the_k_point_error": false, "orbital_moments_μB": {"spins along b": {"V": -0.035}, "spins along a": {"V": -0.03}}}, "ground_state": {"method": "r²SCAN", "program": "dft", "energy_above_hull_meV_per_atom": 76, "magnetic_order": "antiferromagnetic"}, "notes_on_the_results": {"notes": ["Spin–orbit coupling is added to the collinear state by second variation. In r²SCAN the spin moments within atomic spheres are V ±1.25 μB.", "The easiest direction comes out as b. Spins along a cost 0.0052 meV per magnetic atom more, and along c, the hardest, 0.0155. The barrier between the first two is K = 0.0292 MJ/m³, to within about 0.0362 from the k-points and how they are summed. K is too near its error, so which direction is easier isn't settled.", "In meV per magnetic atom, the energy along a less that along b is made of +0.0091 from spin–orbit coupling in second variation with smearing, +0.0111 from removing the smearing and −0.0150 from the dipolar fields between the atoms (without a sample's shape). Half the change in each element's spin–orbit energy is V +0.0006, Mo +0.0043, Zn +0.0022. That splits what two elements cause together equally between them, and would add up to the first part if second order were exact. The shares leave out what removing the smearing adds, so they are at best a rough guide to which element causes the anisotropy.", "Orbital moments are means over a site's atoms, projected on orthogonalised (Löwdin) atomic orbitals, in second variation, and positive where parallel to the atom's spin.", "The dipolar part is summed over the spin density of the run without spin–orbit coupling. It leaves out each atom's field on itself, taking an atom to be all the points that lie nearest to it. With touching spheres as the atoms, it would be −0.0158 meV per magnetic atom, in place of −0.0150.", "In its projected form, r²SCAN sees the spin density only along the direction that is being tested, so a tilt of the spins away from that direction has no exchange field.", "The finest k-mesh has 3,920 points. The directions' energies are summed on it by tetrahedra, which have no smearing but converge more slowly with the k-mesh. The density, the spin and orbital moments and the elements' shares have a Gaussian smearing of 0.1 eV. The PAW data and the cutoff, of 495 eV, are the defaults of the DFT code."]}, "run_times": {"this_property": ["r²SCAN single point (8 atoms, 490 k-points, spin-polarised): 39 s on 4 vCPUs (Intel Xeon).", "NumPy and SciPy, dipolar sum over the spin density: 4 s on 4 vCPUs (Intel Xeon).", "r²SCAN single point with force-theorem magnetic anisotropy, continued from the converged state (8 atoms, 490 k-points, 3,920-point k-mesh for the non-self-consistent bands, spin-polarised): 5.5 min on 4 vCPUs (Intel Xeon).", "Together these used 25 vCPU-minutes."]}}